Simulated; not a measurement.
{"material": "YB₂ on InP(110)", "family": "metallic compounds on III–V and II–VI semiconductors", "design": {"semiconductor": "InP", "face": "(110)", "contact": "YB2"}, "name": "YB₂ on InP(110)", "semiconductor": "InP", "semiconductor_face": "(110)", "contact": "YB2", "contact_structure": "relaxed from COD 1510853", "contact_space_group": "P6/mmm", "spin": "none, so any magnetic order is left out", "terminating_element": null, "segregated_element": null, "method": "Periodic cells of alternating semiconductor and contact, each with two interfaces and its own orientation of the contact, which takes the strain. The learned potential PET-MAD chose each cell's endings and arrangement. Our DFT code then relaxed all but the semiconductor's middle in r²SCAN (PAW, 480 eV). A barrier joins r²SCAN's Fermi level to the bulk's HSE06 band edges through the electrostatic potential in that middle, with spin–orbit coupling in the valence edge. It and the interface energy are means of the cell's two interfaces. The interface energy is against the bulk semiconductor and the strained contact, whose strain energy is the learned potential's, at the chemical potentials given, which are in the middle of any range that is left free, and against the pure element for any added atoms. That with no reservoir has each cell at the potentials that favour it least, of those that the two crystals allow. A relaxation has settled once its forces are under 0.12 eV/Å and the next step promises under 0.03 eV, or once they are under 0.35 eV/Å and two steps have gained under 0.03 eV.", "check_against_measurements": {"summary": "This method failed its comparison with measurements on such contacts. Against 47 published barriers of cleanly laid contacts on III–V crystals, nearly all pure metals and two on an antimony-covered face, it was 0.30 eV off (root mean square), and 0.19 eV too low on average. The difference between two contacts on one crystal was 0.22 eV off, which is worse than the 0.17 eV of predicting none, though the difference between two semiconductors under one metal did beat that. These compounds, the ordered alloys and interface energies are unchecked. So these values are this method's, and aren't known to be a real contact's.", "properties": {}}, "notes": ["every interface is clean and at 0 K; the search lets the outer 3 to 4 Å of each crystal mix, which for a reactive metal can take up most or all of the contact, as that may be only 11 Å thick", "the search is short and can miss the lowest arrangement, and the barriers have no image lowering or band bending", "the k-mesh is shifted to leave out the zone's centre, so states at a band's very edge aren't sampled; a negative barrier means that the Fermi level lies in the band, and its size is rough", "VASP supplied the band edges' small steps from the k-mesh to the true extrema, and the spin–orbit shift"], "caution": "Some of these results are doubtful; see the notes after them.", "electron_barrier_eV": 0.25, "hole_barrier_eV": 1.09, "hse06_band_gap_eV": 1.34, "interface_energy_J_per_m2": 0.18, "interface_energy_with_no_reservoir_J_per_m2": 1.14, "values_are": "means over the cells", "cells_without_a_result": 0, "barrier_standard_error_eV": 0.08, "barrier_standard_error_is": "from these cells' scatter", "chemical_potentials_against_the_elements_eV": {"In": -0.38, "P": -0.38, "Y": -0.96, "B": -0.48}, "cells": [{"contact_face": "(0001)", "contact_strains_percent": [3.3, 1.2], "area_angstrom2": 98.6, "formula": "B60In55P59Y41", "electron_barrier_eV": 0.05, "hole_barrier_eV": 1.29, "interface_energy_J_per_m2": 0.42, "rough_electron_barriers_at_the_semiconductors_upper_and_lower_faces_from_the_field_in_its_middle_eV": [-0.1, 0.19], "k_mesh": [4, 2, 1], "largest_force_eV_per_angstrom": 0.081, "relaxation_settled": true, "thickest_mixed_layer_angstrom": 1.4, "contact_atoms": 101, "contact_atoms_over_3.6_angstrom_from_the_semiconductors": 80, "structure_from_the_learned_potential": {"lattice_angstrom": [[0.0, 5.904, 0.0], [-16.698, 0.0, 0.0], [-5.841, -0.781, 43.611]], "species": ["B", "B", "B", "B", "B", "B", "B", "B", "B", "B", "B", "B", "B", "B", "B", "B", "B", "B", "B", "B", "Y", "Y", "Y", "Y", "Y", "Y", "Y", "Y", "Y", "Y", "P", "P", "P", "P", "P", "P", "In", "In", "In", "In", "In", "In", "In", "P", "P", "In", "P", "P", "P", "P", "P", "P", "In", "In", "In", "In", "In", "In", "In", "P", "P", "In", "P", "P", "In", "In", "In", "In", "P", "P", "P", "P", "In", "In", "In", "In", "P", "P", "P", "P", "In", "In", "In", "In", "P", "P", "P", "P", "In", "In", "In", "In", "P", "P", "P", "P", "In", "In", "In", "In", "P", "P", "P", "P", "In", "In", "In", "In", "P", "P", "P", "P", "P", "In", "In", "P", "P", "In", "In", "P", "In", "P", "In", "P", "In", "In", "P", "P", "P", "In", "P", "P", "In", "In", "P", "In", "Y", "In", "In", "In", "P", "P", "P", "P", "P", "Y", "Y", "Y", "Y", "Y", "Y", "Y", "Y", "Y", "Y", "B", "B", "B", "B", "B", "B", "B", "B", "B", "B", "B", "B", "B", "B", "B", "B", "B", "B", "B", "B", "Y", "Y", "Y", "Y", "Y", "Y", "Y", "Y", "Y", "Y", "B", "B", "B", "B", "B", "B", "B", "B", "B", "B", "B", "B", "B", "B", "B", "B", "B", "B", "B", "B", "Y", "Y", "Y", "Y", "Y", "Y", "Y", "Y", "Y", "Y"], "cartesian_positions_angstrom": [[-0.358, 1.906, -18.083], [-5.37, 4.887, -18.057], [-0.358, 5.829, -18.065], [-13.674, 1.92, -18.07], [-15.392, 4.856, -18.069], [-15.393, 2.887, -18.067], [-13.676, 5.84, -18.068], [-5.382, 2.856, -18.034], [-3.689, 1.881, -18.036], [-3.699, 5.825, -18.035], [-2.016, 2.851, -18.034], [-2.028, 4.858, -18.031], [-12.045, 4.9, -18.035], [-7.05, 1.896, -18.017], [-12.038, 2.873, -18.026], [-7.047, 5.869, -18.007], [-8.72, 4.912, -18.008], [-10.369, 1.919, -18.004], [-8.727, 2.862, -17.998], [-10.37, 5.874, -17.996], [-15.338, 0.924, -16.292], [-13.733, 3.885, -16.275], [-7.035, 3.9, -16.242], [-3.75, 3.838, -16.239], [-0.366, 3.868, -16.215], [-10.411, 3.934, -16.189], [-5.306, 0.899, -16.148], [-1.982, 0.876, -16.135], [-12.059, 0.917, -16.116], [-8.69, 0.917, -16.07], [-0.11, 2.023, -14.196], [-5.506, 4.905, -14.094], [-0.014, 5.746, -14.089], [-8.69, 4.487, -13.932], [-12.475, 4.67, -13.933], [-3.346, 5.274, -13.865], [-6.622, 2.481, -13.665], [-14.041, 2.318, -13.664], [-10.511, 2.506, -13.615], [-2.746, 2.566, -13.58], [-8.377, 5.738, -11.661], [-12.447, 5.749, -11.557], [-0.007, 0.179, -11.496], [-6.316, 1.387, -11.427], [-10.412, 1.383, -11.393], [-4.126, 0.067, -11.382], [-14.467, 1.422, -11.36], [-2.134, 1.631, -11.3], [-8.363, 4.395, -9.463], [-16.663, 4.484, -9.46], [-12.473, 4.384, -9.405], [-4.221, 4.407, -9.386], [-6.307, 2.914, -9.382], [-14.578, 2.98, -9.36], [-10.416, 2.892, -9.343], [-2.068, 3.067, -9.256], [-8.344, 5.863, -7.333], [-12.518, 5.892, -7.316], [-16.675, 5.906, -7.307], [-14.599, 1.478, -7.303], [-6.275, 1.462, -7.298], [-4.187, 5.916, -7.294], [-2.076, 1.466, -7.287], [-10.42, 1.435, -7.275], [-10.436, 2.952, -5.218], [-6.262, 2.952, -5.218], [-2.087, 2.952, -5.218], [-14.611, 2.952, -5.218], [-12.524, 4.428, -5.218], [-8.349, 4.428, -5.218], [-4.174, 4.428, -5.218], [0.0, 4.428, -5.218], [-8.349, 0.0, -3.131], [-4.174, 0.0, -3.131], [0.0, 0.0, -3.131], [-12.524, 0.0, -3.131], [-10.436, 1.476, -3.131], [-6.262, 1.476, -3.131], [-2.087, 1.476, -3.131], [-14.611, 1.476, -3.131], [-6.262, 2.952, -1.044], [-2.087, 2.952, -1.044], [-14.611, 2.952, -1.044], [-10.436, 2.952, -1.044], [-8.349, 4.428, -1.044], [-4.174, 4.428, -1.044], [0.0, 4.428, -1.044], [-12.524, 4.428, -1.044], [-4.174, 0.0, 1.044], [0.0, 0.0, 1.044], [-12.524, 0.0, 1.044], [-8.349, 0.0, 1.044], [-6.262, 1.476, 1.044], [-2.087, 1.476, 1.044], [-14.611, 1.476, 1.044], [-10.436, 1.476, 1.044], [-2.087, 2.952, 3.131], [-14.611, 2.952, 3.131], [-10.436, 2.952, 3.131], [-6.262, 2.952, 3.131], [-4.174, 4.428, 3.131], [0.0, 4.428, 3.131], [-12.524, 4.428, 3.131], [-8.349, 4.428, 3.131], [0.0, 0.0, 5.218], [-12.524, 0.0, 5.218], [-8.349, 0.0, 5.218], [-4.174, 0.0, 5.218], [-2.087, 1.476, 5.218], [-14.611, 1.476, 5.218], [-10.436, 1.476, 5.218], [-6.262, 1.476, 5.218], [-12.529, 4.384, 7.248], [-10.419, 2.96, 7.273], [-14.653, 2.97, 7.274], [-0.037, 4.434, 7.292], [-8.321, 4.413, 7.325], [-2.102, 2.932, 7.326], [-6.239, 2.921, 7.337], [-4.174, 4.426, 7.334], [-12.591, 0.032, 9.23], [-10.458, 1.423, 9.33], [-0.048, 0.042, 9.334], [-14.65, 1.487, 9.354], [-8.388, 5.87, 9.399], [-4.066, 5.838, 9.443], [-2.102, 1.551, 9.504], [-6.23, 1.365, 9.508], [-12.597, 4.447, 11.256], [-10.612, 2.878, 11.384], [-16.694, 4.454, 11.374], [-8.341, 4.272, 11.418], [-14.656, 2.93, 11.446], [-6.016, 2.932, 11.5], [-4.1, 4.59, 11.66], [-2.072, 2.95, 11.712], [-6.322, 5.901, 12.77], [-12.68, 5.521, 13.518], [-16.354, 5.7, 13.53], [-9.253, 4.949, 13.734], [-10.651, 1.791, 13.731], [-14.386, 1.77, 13.725], [-5.014, 2.022, 13.856], [-8.383, 1.697, 13.901], [-1.522, 1.717, 13.909], [-16.233, 3.068, 15.814], [-12.83, 3.075, 15.906], [-2.947, 3.061, 15.904], [-6.329, 3.145, 15.965], [-4.542, 0.195, 16.006], [-14.522, 0.121, 16.053], [-11.137, 0.128, 16.116], [-9.54, 3.07, 16.136], [-1.223, 0.132, 16.115], [-7.816, 0.151, 16.206], [-14.548, 4.043, 17.802], [-14.551, 2.113, 17.805], [-16.215, 1.163, 17.805], [-1.188, 4.034, 17.809], [-12.871, 1.148, 17.842], [-2.896, 5.026, 17.831], [-1.2, 2.13, 17.828], [-4.547, 4.093, 17.848], [-2.885, 1.175, 17.837], [-16.214, 5.0, 17.833], [-12.87, 5.014, 17.862], [-4.55, 2.123, 17.856], [-11.229, 2.096, 17.89], [-11.229, 4.074, 17.894], [-6.172, 1.178, 17.902], [-6.17, 5.047, 17.912], [-9.537, 1.129, 17.939], [-7.861, 2.12, 17.941], [-7.867, 4.079, 17.943], [-9.54, 5.05, 17.954], [-6.19, 3.102, 19.827], [-4.518, 0.15, 19.797], [-9.548, 3.091, 19.848], [-7.864, 0.144, 19.844], [-12.893, 3.087, 19.802], [-11.228, 0.136, 19.828], [-16.217, 3.088, 19.774], [-14.558, 0.135, 19.777], [-2.857, 3.099, 19.781], [-1.19, 0.139, 19.771], [-4.517, 2.102, 21.714], [-2.847, 5.054, 21.702], [-7.869, 2.099, 21.736], [-6.189, 5.054, 21.724], [-11.223, 2.097, 21.736], [-9.546, 5.049, 21.739], [-14.556, 2.094, 21.715], [-12.892, 5.048, 21.727], [-1.182, 2.099, 21.701], [-16.217, 5.05, 21.707], [-4.516, 4.091, 21.713], [-2.845, 1.139, 21.705], [-7.87, 4.084, 21.735], [-6.19, 1.135, 21.726], [-11.221, 4.083, 21.733], [-9.545, 1.129, 21.741], [-14.554, 4.092, 21.712], [-12.89, 1.135, 21.726], [-1.179, 4.092, 21.698], [-16.216, 1.139, 21.706], [-6.197, 3.09, 23.633], [-4.517, 0.142, 23.619], [-9.546, 3.083, 23.65], [-7.871, 0.132, 23.643], [-12.896, 3.094, 23.654], [-11.221, 0.139, 23.648], [-16.215, 3.101, 23.648], [-14.559, 0.148, 23.65], [-2.844, 3.097, 23.622], [-1.177, 0.149, 23.63]]}, "structure_relaxed_in_r2scan": {"lattice_angstrom": [[0.0, 5.904, 0.0], [-16.698, 0.0, 0.0], [-5.86, -0.766, 43.597]], "species": ["B", "B", "B", "B", "B", "B", "B", "B", "B", "B", "B", "B", "B", "B", "B", "B", "B", "B", "B", "B", "Y", "Y", "Y", "Y", "Y", "Y", "Y", "Y", "Y", "Y", "P", "P", "P", "P", "P", "P", "In", "In", "In", "In", "In", "In", "In", "P", "P", "In", "P", "P", "P", "P", "P", "P", "In", "In", "In", "In", "In", "In", "In", "P", "P", "In", "P", "P", "In", "In", "In", "In", "P", "P", "P", "P", "In", "In", "In", "In", "P", "P", "P", "P", "In", "In", "In", "In", "P", "P", "P", "P", "In", "In", "In", "In", "P", "P", "P", "P", "In", "In", "In", "In", "P", "P", "P", "P", "In", "In", "In", "In", "P", "P", "P", "P", "P", "In", "In", "P", "P", "In", "In", "P", "In", "P", "In", "P", "In", "In", "P", "P", "P", "In", "P", "P", "In", "In", "P", "In", "Y", "In", "In", "In", "P", "P", "P", "P", "P", "Y", "Y", "Y", "Y", "Y", "Y", "Y", "Y", "Y", "Y", "B", "B", "B", "B", "B", "B", "B", "B", "B", "B", "B", "B", "B", "B", "B", "B", "B", "B", "B", "B", "Y", "Y", "Y", "Y", "Y", "Y", "Y", "Y", "Y", "Y", "B", "B", "B", "B", "B", "B", "B", "B", "B", "B", "B", "B", "B", "B", "B", "B", "B", "B", "B", "B", "Y", "Y", "Y", "Y", "Y", "Y", "Y", "Y", "Y", "Y"], "cartesian_positions_angstrom": [[-0.352, 1.903, -18.086], [-5.351, 4.9, -18.048], [-0.349, 5.836, -18.06], [-13.664, 1.904, -18.054], [-15.371, 4.87, -18.033], [-15.377, 2.861, -18.036], [-13.666, 5.826, -18.065], [-5.365, 2.827, -18.032], [-3.682, 1.874, -18.021], [-3.69, 5.819, -18.056], [-2.001, 2.828, -18.01], [-2.023, 4.875, -18.008], [-12.033, 4.9, -18.033], [-7.043, 1.884, -18.027], [-12.018, 2.841, -18.024], [-7.032, 5.861, -18.01], [-8.704, 4.92, -18.019], [-10.363, 1.907, -18.005], [-8.708, 2.818, -18.01], [-10.359, 5.858, -18.002], [-15.338, 0.918, -16.298], [-13.691, 3.868, -16.278], [-7.035, 3.889, -16.286], [-3.732, 3.843, -16.243], [-0.339, 3.875, -16.229], [-10.366, 3.918, -16.24], [-5.324, 0.886, -16.156], [-1.992, 0.871, -16.132], [-12.041, 0.897, -16.154], [-8.698, 0.896, -16.096], [-0.157, 2.028, -14.22], [-5.59, 4.942, -14.117], [-0.015, 5.764, -14.079], [-8.698, 4.431, -13.924], [-12.499, 4.614, -13.881], [-3.406, 5.288, -13.9], [-6.613, 2.494, -13.67], [-14.076, 2.305, -13.67], [-10.598, 2.544, -13.618], [-2.794, 2.57, -13.576], [-8.372, 5.735, -11.688], [-12.458, 5.742, -11.549], [-0.019, 0.158, -11.502], [-6.295, 1.373, -11.437], [-10.417, 1.374, -11.405], [-4.085, 0.054, -11.41], [-14.484, 1.406, -11.347], [-2.124, 1.632, -11.292], [-8.36, 4.398, -9.465], [-16.664, 4.484, -9.448], [-12.47, 4.378, -9.389], [-4.224, 4.413, -9.389], [-6.304, 2.907, -9.405], [-14.58, 2.978, -9.369], [-10.408, 2.884, -9.363], [-2.075, 3.07, -9.258], [-8.341, 5.864, -7.348], [-12.513, 5.896, -7.326], [-16.674, 5.914, -7.316], [-14.597, 1.483, -7.295], [-6.279, 1.473, -7.294], [-4.194, 5.918, -7.312], [-2.081, 1.469, -7.277], [-10.417, 1.442, -7.271], [-10.436, 2.952, -5.218], [-6.262, 2.952, -5.218], [-2.087, 2.952, -5.218], [-14.611, 2.952, -5.218], [-12.524, 4.428, -5.218], [-8.349, 4.428, -5.218], [-4.174, 4.428, -5.218], [0.0, 4.428, -5.218], [-8.349, 0.0, -3.131], [-4.174, 0.0, -3.131], [0.0, 0.0, -3.131], [-12.524, 0.0, -3.131], [-10.436, 1.476, -3.131], [-6.262, 1.476, -3.131], [-2.087, 1.476, -3.131], [-14.611, 1.476, -3.131], [-6.262, 2.952, -1.044], [-2.087, 2.952, -1.044], [-14.611, 2.952, -1.044], [-10.436, 2.952, -1.044], [-8.349, 4.428, -1.044], [-4.174, 4.428, -1.044], [0.0, 4.428, -1.044], [-12.524, 4.428, -1.044], [-4.174, 0.0, 1.044], [0.0, 0.0, 1.044], [-12.524, 0.0, 1.044], [-8.349, 0.0, 1.044], [-6.262, 1.476, 1.044], [-2.087, 1.476, 1.044], [-14.611, 1.476, 1.044], [-10.436, 1.476, 1.044], [-2.087, 2.952, 3.131], [-14.611, 2.952, 3.131], [-10.436, 2.952, 3.131], [-6.262, 2.952, 3.131], [-4.174, 4.428, 3.131], [0.0, 4.428, 3.131], [-12.524, 4.428, 3.131], [-8.349, 4.428, 3.131], [0.0, 0.0, 5.218], [-12.524, 0.0, 5.218], [-8.349, 0.0, 5.218], [-4.174, 0.0, 5.218], [-2.087, 1.476, 5.218], [-14.611, 1.476, 5.218], [-10.436, 1.476, 5.218], [-6.262, 1.476, 5.218], [-12.524, 4.391, 7.245], [-10.412, 2.959, 7.293], [-14.644, 2.97, 7.289], [-0.026, 4.442, 7.286], [-8.313, 4.419, 7.318], [-2.088, 2.934, 7.336], [-6.241, 2.908, 7.363], [-4.172, 4.417, 7.328], [-12.578, 0.031, 9.244], [-10.458, 1.437, 9.35], [-0.029, 0.04, 9.349], [-14.637, 1.493, 9.359], [-8.391, 5.87, 9.418], [-4.037, 5.834, 9.452], [-2.079, 1.56, 9.5], [-6.201, 1.366, 9.521], [-12.579, 4.469, 11.279], [-10.621, 2.882, 11.428], [-16.659, 4.452, 11.38], [-8.292, 4.175, 11.354], [-14.616, 2.932, 11.476], [-5.906, 2.991, 11.496], [-4.027, 4.649, 11.701], [-2.022, 2.953, 11.729], [-6.371, 6.001, 12.55], [-12.689, 5.554, 13.544], [-16.378, 5.715, 13.545], [-8.903, 4.66, 13.793], [-10.852, 1.774, 13.736], [-14.449, 1.75, 13.737], [-5.107, 1.996, 13.865], [-8.619, 1.584, 13.931], [-1.605, 1.663, 13.905], [-16.228, 3.081, 15.868], [-12.834, 3.09, 15.927], [-2.938, 3.047, 15.95], [-6.304, 3.139, 16.029], [-4.543, 0.192, 15.987], [-14.535, 0.142, 16.08], [-11.108, 0.145, 16.09], [-9.546, 3.05, 16.179], [-1.229, 0.157, 16.146], [-7.826, 0.168, 16.219], [-14.551, 4.057, 17.794], [-14.554, 2.126, 17.799], [-16.224, 1.194, 17.82], [-1.197, 4.043, 17.806], [-12.857, 1.153, 17.844], [-2.907, 5.006, 17.815], [-1.2, 2.145, 17.827], [-4.546, 4.102, 17.844], [-2.903, 1.191, 17.848], [-16.223, 4.985, 17.828], [-12.864, 5.02, 17.858], [-4.554, 2.12, 17.859], [-11.229, 2.08, 17.897], [-11.227, 4.097, 17.88], [-6.172, 1.185, 17.91], [-6.175, 5.049, 17.906], [-9.542, 1.136, 17.962], [-7.855, 2.12, 17.941], [-7.871, 4.102, 17.944], [-9.537, 5.044, 17.942], [-6.196, 3.11, 19.838], [-4.515, 0.15, 19.797], [-9.55, 3.098, 19.855], [-7.869, 0.148, 19.849], [-12.895, 3.098, 19.806], [-11.229, 0.141, 19.826], [-16.218, 3.094, 19.79], [-14.561, 0.136, 19.78], [-2.862, 3.102, 19.792], [-1.188, 0.145, 19.779], [-4.525, 2.093, 21.726], [-2.853, 5.041, 21.695], [-7.869, 2.096, 21.738], [-6.193, 5.045, 21.729], [-11.224, 2.092, 21.721], [-9.548, 5.039, 21.736], [-14.555, 2.082, 21.704], [-12.895, 5.038, 21.725], [-1.188, 2.088, 21.704], [-16.224, 5.04, 21.698], [-4.522, 4.111, 21.722], [-2.852, 1.162, 21.704], [-7.875, 4.101, 21.74], [-6.194, 1.162, 21.716], [-11.225, 4.101, 21.728], [-9.55, 1.153, 21.741], [-14.555, 4.111, 21.703], [-12.897, 1.155, 21.714], [-1.187, 4.112, 21.701], [-16.222, 1.158, 21.698], [-6.199, 3.1, 23.63], [-4.526, 0.148, 23.604], [-9.553, 3.089, 23.643], [-7.879, 0.142, 23.624], [-12.895, 3.1, 23.634], [-11.218, 0.147, 23.628], [-16.214, 3.108, 23.625], [-14.558, 0.15, 23.621], [-2.852, 3.1, 23.61], [-1.184, 0.15, 23.605]]}}, {"contact_face": "(10-10)", "contact_strains_percent": [3.3, -6.5], "area_angstrom2": 73.9, "formula": "B48In34P38Y33", "electron_barrier_eV": 0.38, "hole_barrier_eV": 0.96, "interface_energy_J_per_m2": -0.15, "rough_electron_barriers_at_the_semiconductors_upper_and_lower_faces_from_the_field_in_its_middle_eV": [0.56, 0.19], "depth_of_the_deepest_atom_whose_bonding_differs_from_the_bulks_angstrom": 4.1, "k_mesh": [4, 4, 1], "largest_force_eV_per_angstrom": 0.08, "relaxation_settled": true, "thickest_mixed_layer_angstrom": 2.7, "contact_atoms": 81, "contact_atoms_over_3.6_angstrom_from_the_semiconductors": 48, "structure_from_the_learned_potential": {"lattice_angstrom": [[4.174, 5.904, 0.0], [-8.349, 5.904, 0.0], [1.701, -3.49, 39.343]], "species": ["Y", "Y", "Y", "Y", "Y", "Y", "B", "B", "B", "B", "B", "B", "B", "B", "B", "B", "B", "B", "Y", "Y", "Y", "Y", "Y", "Y", "P", "P", "P", "P", "In", "P", "In", "In", "Y", "In", "P", "P", "In", "In", "P", "In", "In", "In", "P", "P", "P", "In", "In", "In", "P", "P", "P", "In", "In", "In", "P", "P", "P", "In", "In", "In", "P", "P", "P", "In", "In", "In", "P", "P", "P", "In", "In", "In", "P", "P", "P", "P", "P", "In", "P", "In", "In", "In", "In", "In", "P", "P", "P", "P", "In", "P", "Y", "In", "In", "Y", "In", "P", "P", "P", "P", "Y", "Y", "Y", "Y", "Y", "Y", "B", "B", "B", "B", "B", "B", "B", "B", "B", "B", "B", "B", "Y", "Y", "Y", "Y", "Y", "Y", "B", "B", "B", "B", "B", "B", "B", "B", "B", "B", "B", "B", "Y", "Y", "Y", "Y", "Y", "Y", "B", "B", "B", "B", "B", "B", "B", "B", "B", "B", "B", "B"], "cartesian_positions_angstrom": [[-1.823, 1.715, -15.258], [0.264, 4.675, -15.249], [-4.614, 3.68, -15.226], [-2.507, 6.644, -15.216], [-5.302, 8.597, -15.191], [-7.377, 5.659, -15.186], [-2.176, 4.184, -14.321], [2.682, 5.168, -14.279], [0.594, 2.225, -14.265], [-0.067, 7.11, -14.262], [-4.916, 6.128, -14.244], [-2.868, 9.087, -14.206], [-3.535, 5.145, -13.487], [-0.78, 3.206, -13.466], [1.278, 6.167, -13.432], [-4.224, 10.058, -13.367], [-1.425, 8.083, -13.339], [-6.384, 7.177, -13.294], [-3.131, 2.739, -12.313], [-0.557, 0.807, -12.223], [1.53, 3.778, -12.185], [-1.148, 5.491, -12.095], [-3.9, 7.483, -12.083], [-5.868, 4.676, -12.078], [-4.314, 10.109, -11.41], [-1.368, 7.997, -11.339], [-6.453, 7.18, -11.255], [-3.428, 4.961, -10.135], [-1.309, 2.792, -9.758], [0.414, 4.684, -9.558], [-3.022, 10.049, -9.087], [-5.834, 9.16, -8.973], [-0.267, 8.654, -8.978], [-4.127, 5.825, -7.502], [-2.179, 1.668, -7.397], [-2.102, 7.402, -7.346], [4.008, 5.932, -7.298], [-0.024, 5.838, -7.284], [-6.278, 7.302, -7.28], [-2.087, 8.855, -5.218], [-6.262, 8.855, -5.218], [-2.087, 2.952, -5.218], [-4.174, 4.428, -5.218], [-4.174, 10.331, -5.218], [0.0, 4.428, -5.218], [-4.174, 5.904, -3.131], [-4.174, 11.807, -3.131], [0.0, 5.904, -3.131], [-2.087, 7.38, -3.131], [-6.262, 7.38, -3.131], [2.087, 7.38, -3.131], [-2.087, 8.855, -1.044], [-6.262, 8.855, -1.044], [-2.087, 2.952, -1.044], [-4.174, 4.428, -1.044], [-4.174, 10.331, -1.044], [0.0, 4.428, -1.044], [-4.174, 5.904, 1.044], [-8.349, 5.904, 1.044], [0.0, 5.904, 1.044], [-2.087, 7.38, 1.044], [-6.262, 7.38, 1.044], [2.087, 7.38, 1.044], [-2.087, 8.855, 3.131], [-6.262, 8.855, 3.131], [-2.087, 2.952, 3.131], [-4.174, 4.428, 3.131], [-4.174, 10.331, 3.131], [0.0, 4.428, 3.131], [-4.174, 5.904, 5.218], [-8.349, 5.904, 5.218], [0.0, 5.904, 5.218], [-2.087, 7.38, 5.218], [-6.262, 7.38, 5.218], [2.087, 7.38, 5.218], [-0.007, 4.345, 7.237], [-4.19, 4.356, 7.247], [-6.226, 8.831, 7.312], [-4.186, 10.356, 7.32], [-2.14, 8.825, 7.351], [-2.107, 2.874, 7.376], [0.095, 5.882, 9.192], [-4.085, 5.733, 9.317], [4.036, 5.948, 9.398], [-6.212, 7.355, 9.416], [-2.018, 7.416, 9.505], [-2.162, 1.641, 9.613], [-4.518, 10.363, 11.472], [1.473, 2.856, 11.58], [0.094, 4.901, 11.569], [-3.79, 7.761, 11.67], [-2.376, 4.392, 11.81], [-5.48, 4.549, 11.905], [0.138, 7.614, 12.066], [-7.662, 6.238, 12.976], [-2.22, 6.57, 13.48], [-1.886, 1.681, 14.337], [-5.343, 8.596, 14.354], [-4.592, 3.598, 14.418], [-4.961, 6.097, 15.257], [-2.121, 4.258, 15.281], [-2.877, 8.989, 15.309], [2.665, 5.126, 15.335], [0.573, 2.208, 15.375], [-0.188, 6.967, 15.441], [-1.906, 1.697, 16.433], [-5.302, 8.532, 16.457], [-4.61, 3.606, 16.468], [0.269, 4.598, 16.524], [-7.418, 5.596, 16.53], [-2.572, 6.601, 16.679], [-6.047, 4.632, 17.344], [-3.253, 2.656, 17.343], [-0.444, 0.669, 17.358], [-3.92, 7.547, 17.384], [1.613, 3.64, 17.394], [-1.196, 5.621, 17.468], [-4.289, 10.024, 18.331], [-6.37, 7.079, 18.329], [-0.82, 3.144, 18.335], [1.276, 6.1, 18.346], [-3.613, 5.099, 18.358], [-1.507, 8.082, 18.371], [-6.042, 4.628, 19.309], [-3.949, 7.571, 19.331], [-0.461, 0.681, 19.291], [1.626, 3.633, 19.303], [-3.242, 2.651, 19.311], [-1.169, 5.602, 19.338], [-7.423, 5.603, 20.264], [-5.338, 8.555, 20.282], [-1.869, 1.677, 20.273], [0.22, 4.624, 20.288], [-4.639, 3.636, 20.292], [-2.558, 6.588, 20.3], [2.661, 5.117, 21.219], [0.574, 2.164, 21.216], [-0.121, 7.082, 21.247], [-2.208, 4.13, 21.245], [-2.9, 9.048, 21.235], [-4.989, 6.096, 21.234], [-7.427, 5.608, 22.163], [-5.346, 8.56, 22.169], [-1.856, 1.669, 22.182], [0.232, 4.615, 22.187], [-4.642, 3.638, 22.198], [-2.557, 6.589, 22.214], [-0.478, 0.699, 23.124], [1.606, 3.64, 23.139], [-3.256, 2.66, 23.169], [-1.174, 5.608, 23.188], [-6.023, 4.616, 23.154], [-3.932, 7.559, 23.165]]}, "structure_relaxed_in_r2scan": {"lattice_angstrom": [[4.174, 5.904, 0.0], [-8.349, 5.904, 0.0], [1.711, -3.498, 39.327]], "species": ["Y", "Y", "Y", "Y", "Y", "Y", "B", "B", "B", "B", "B", "B", "B", "B", "B", "B", "B", "B", "Y", "Y", "Y", "Y", "Y", "Y", "P", "P", "P", "P", "In", "P", "In", "In", "Y", "In", "P", "P", "In", "In", "P", "In", "In", "In", "P", "P", "P", "In", "In", "In", "P", "P", "P", "In", "In", "In", "P", "P", "P", "In", "In", "In", "P", "P", "P", "In", "In", "In", "P", "P", "P", "In", "In", "In", "P", "P", "P", "P", "P", "In", "P", "In", "In", "In", "In", "In", "P", "P", "P", "P", "In", "P", "Y", "In", "In", "Y", "In", "P", "P", "P", "P", "Y", "Y", "Y", "Y", "Y", "Y", "B", "B", "B", "B", "B", "B", "B", "B", "B", "B", "B", "B", "Y", "Y", "Y", "Y", "Y", "Y", "B", "B", "B", "B", "B", "B", "B", "B", "B", "B", "B", "B", "Y", "Y", "Y", "Y", "Y", "Y", "B", "B", "B", "B", "B", "B", "B", "B", "B", "B", "B", "B"], "cartesian_positions_angstrom": [[-1.828, 1.711, -15.239], [0.265, 4.676, -15.235], [-4.624, 3.678, -15.196], [-2.519, 6.654, -15.188], [-5.296, 8.597, -15.169], [-7.382, 5.655, -15.167], [-2.182, 4.178, -14.345], [2.674, 5.166, -14.284], [0.597, 2.228, -14.268], [-0.074, 7.114, -14.27], [-4.923, 6.139, -14.227], [-2.87, 9.084, -14.174], [-3.56, 5.148, -13.467], [-0.781, 3.204, -13.456], [1.276, 6.162, -13.441], [-4.223, 10.062, -13.34], [-1.425, 8.088, -13.326], [-6.402, 7.18, -13.295], [-3.122, 2.742, -12.309], [-0.59, 0.819, -12.223], [1.517, 3.79, -12.186], [-1.119, 5.499, -12.116], [-3.897, 7.462, -12.003], [-5.88, 4.672, -12.058], [-4.324, 10.138, -11.377], [-1.357, 7.991, -11.314], [-6.487, 7.182, -11.259], [-3.47, 5.022, -10.226], [-1.283, 2.752, -9.738], [0.397, 4.648, -9.557], [-2.996, 9.98, -9.026], [-5.848, 9.107, -9.032], [-0.238, 8.675, -8.968], [-4.124, 5.815, -7.539], [-2.184, 1.652, -7.38], [-2.098, 7.408, -7.356], [4.01, 5.936, -7.322], [-0.026, 5.833, -7.299], [-6.274, 7.299, -7.273], [-2.087, 8.855, -5.218], [-6.262, 8.855, -5.218], [-2.087, 2.952, -5.218], [-4.174, 4.428, -5.218], [-4.174, 10.331, -5.218], [0.0, 4.428, -5.218], [-4.174, 5.904, -3.131], [-4.174, 11.807, -3.131], [0.0, 5.904, -3.131], [-2.087, 7.38, -3.131], [-6.262, 7.38, -3.131], [2.087, 7.38, -3.131], [-2.087, 8.855, -1.044], [-6.262, 8.855, -1.044], [-2.087, 2.952, -1.044], [-4.174, 4.428, -1.044], [-4.174, 10.331, -1.044], [0.0, 4.428, -1.044], [-4.174, 5.904, 1.044], [-8.349, 5.904, 1.044], [0.0, 5.904, 1.044], [-2.087, 7.38, 1.044], [-6.262, 7.38, 1.044], [2.087, 7.38, 1.044], [-2.087, 8.855, 3.131], [-6.262, 8.855, 3.131], [-2.087, 2.952, 3.131], [-4.174, 4.428, 3.131], [-4.174, 10.331, 3.131], [0.0, 4.428, 3.131], [-4.174, 5.904, 5.218], [-8.349, 5.904, 5.218], [0.0, 5.904, 5.218], [-2.087, 7.38, 5.218], [-6.262, 7.38, 5.218], [2.087, 7.38, 5.218], [-0.009, 4.356, 7.216], [-4.187, 4.373, 7.248], [-6.226, 8.838, 7.33], [-4.186, 10.371, 7.311], [-2.135, 8.834, 7.374], [-2.11, 2.89, 7.378], [0.072, 5.931, 9.157], [-4.09, 5.715, 9.368], [4.051, 5.972, 9.394], [-6.213, 7.37, 9.422], [-2.042, 7.45, 9.532], [-2.157, 1.658, 9.599], [-4.478, 10.367, 11.456], [1.481, 2.905, 11.58], [0.067, 4.907, 11.478], [-3.83, 7.753, 11.718], [-2.378, 4.305, 11.8], [-5.574, 4.417, 11.808], [0.068, 7.59, 12.09], [-7.533, 6.233, 12.961], [-2.277, 6.51, 13.554], [-1.883, 1.673, 14.332], [-5.342, 8.592, 14.378], [-4.604, 3.591, 14.414], [-4.954, 6.081, 15.27], [-2.123, 4.237, 15.286], [-2.866, 8.976, 15.323], [2.666, 5.126, 15.33], [0.563, 2.204, 15.345], [-0.185, 6.95, 15.451], [-1.906, 1.685, 16.439], [-5.3, 8.528, 16.467], [-4.598, 3.582, 16.473], [0.288, 4.585, 16.538], [-7.425, 5.605, 16.565], [-2.557, 6.604, 16.694], [-6.05, 4.623, 17.377], [-3.247, 2.653, 17.348], [-0.429, 0.656, 17.382], [-3.915, 7.548, 17.408], [1.614, 3.644, 17.408], [-1.186, 5.62, 17.498], [-4.286, 10.016, 18.322], [-6.364, 7.075, 18.318], [-0.822, 3.137, 18.327], [1.274, 6.098, 18.342], [-3.612, 5.084, 18.351], [-1.496, 8.081, 18.37], [-6.035, 4.625, 19.293], [-3.949, 7.571, 19.314], [-0.459, 0.679, 19.289], [1.638, 3.622, 19.3], [-3.236, 2.646, 19.33], [-1.169, 5.599, 19.331], [-7.423, 5.6, 20.257], [-5.336, 8.554, 20.285], [-1.866, 1.678, 20.285], [0.228, 4.614, 20.297], [-4.625, 3.629, 20.303], [-2.546, 6.572, 20.299], [2.667, 5.109, 21.221], [0.578, 2.157, 21.214], [-0.116, 7.075, 21.246], [-2.202, 4.124, 21.25], [-2.899, 9.043, 21.233], [-4.986, 6.092, 21.226], [-7.429, 5.608, 22.145], [-5.344, 8.556, 22.156], [-1.846, 1.663, 22.185], [0.24, 4.607, 22.18], [-4.645, 3.635, 22.201], [-2.556, 6.584, 22.211], [-0.478, 0.696, 23.13], [1.597, 3.641, 23.141], [-3.26, 2.66, 23.188], [-1.166, 5.6, 23.183], [-6.001, 4.59, 23.156], [-3.909, 7.54, 23.157]]}}, {"contact_face": "(10-10)", "contact_strains_percent": [0.7, -4.0], "area_angstrom2": 98.6, "formula": "B64In45P46Y42", "electron_barrier_eV": 0.18, "hole_barrier_eV": 1.16, "interface_energy_J_per_m2": 0.36, "k_mesh": [4, 4, 1], "largest_force_eV_per_angstrom": 0.088, "relaxation_settled": true, "thickest_mixed_layer_angstrom": 2.0, "contact_atoms": 106, "contact_atoms_over_3.6_angstrom_from_the_semiconductors": 73, "structure_from_the_learned_potential": {"lattice_angstrom": [[8.349, 5.904, 0.0], [-8.349, 5.904, 0.0], [6.224, 0.786, 38.166]], "species": ["Y", "Y", "Y", "Y", "Y", "Y", "Y", "Y", "B", "B", "B", "B", "B", "B", "B", "B", "B", "B", "B", "B", "B", "B", "B", "B", "Y", "Y", "Y", "Y", "Y", "Y", "Y", "Y", "P", "P", "In", "In", "P", "P", "Y", "In", "Y", "In", "In", "P", "P", "In", "P", "P", "In", "In", "P", "In", "In", "In", "P", "P", "P", "In", "In", "In", "In", "In", "P", "P", "P", "P", "In", "In", "In", "In", "P", "P", "P", "P", "In", "In", "In", "In", "P", "P", "P", "P", "In", "In", "In", "In", "P", "P", "P", "P", "In", "In", "In", "In", "P", "P", "P", "P", "In", "In", "In", "In", "P", "P", "P", "P", "P", "In", "P", "In", "P", "P", "In", "In", "In", "In", "In", "P", "In", "P", "P", "In", "P", "P", "P", "Y", "Y", "Y", "Y", "Y", "Y", "Y", "Y", "B", "B", "B", "B", "B", "B", "B", "B", "B", "B", "B", "B", "B", "B", "B", "B", "Y", "Y", "Y", "Y", "Y", "Y", "Y", "Y", "B", "B", "B", "B", "B", "B", "B", "B", "B", "B", "B", "B", "B", "B", "B", "B", "Y", "Y", "Y", "Y", "Y", "Y", "Y", "Y", "B", "B", "B", "B", "B", "B", "B", "B", "B", "B", "B", "B", "B", "B", "B", "B"], "cartesian_positions_angstrom": [[1.876, 4.83, -17.29], [0.834, 8.516, -17.289], [5.024, 5.572, -17.288], [-0.209, 0.387, -17.27], [-1.246, 4.093, -17.266], [-4.371, 3.349, -17.265], [-2.294, 7.802, -17.257], [-5.416, 7.04, -17.251], [2.924, 7.051, -16.347], [-0.211, 6.34, -16.314], [0.822, 2.606, -16.296], [-2.289, 1.866, -16.299], [3.97, 3.38, -16.282], [-3.317, 5.572, -16.27], [-6.471, 4.794, -16.276], [-1.251, 10.011, -16.246], [1.367, 6.662, -15.56], [0.324, 10.303, -15.54], [4.489, 7.414, -15.499], [-0.708, 2.223, -15.481], [-1.772, 5.953, -15.474], [-2.816, 9.677, -15.468], [2.365, 2.979, -15.437], [-4.874, 5.192, -15.415], [3.434, 5.259, -14.381], [-7.014, 6.551, -14.347], [0.266, 4.671, -14.318], [-2.724, 3.571, -14.284], [2.386, 8.724, -14.268], [-3.81, 7.501, -14.235], [-0.788, 8.261, -14.179], [6.503, 6.042, -14.148], [2.278, 3.022, -13.378], [-4.806, 5.084, -13.359], [0.401, 10.698, -11.987], [0.963, 6.96, -11.826], [-2.493, 2.156, -11.756], [-2.545, 7.865, -11.73], [0.173, 2.333, -11.578], [3.884, 6.326, -11.457], [-2.177, 5.235, -11.331], [-5.19, 7.043, -11.268], [2.176, 8.603, -9.598], [-0.084, 4.365, -9.54], [-4.235, 4.545, -9.514], [-2.09, 9.007, -9.464], [0.139, 10.254, -9.445], [4.229, 4.711, -9.408], [2.281, 3.095, -9.264], [-2.28, 2.877, -9.191], [-2.094, 7.411, -7.403], [0.08, 11.76, -7.355], [-0.014, 5.888, -7.341], [-4.16, 5.891, -7.325], [2.064, 7.393, -7.309], [-6.23, 7.406, -7.282], [6.283, 7.282, -7.229], [4.121, 5.942, -7.216], [-2.087, 8.855, -5.218], [2.087, 2.952, -5.218], [2.087, 8.855, -5.218], [-2.087, 2.952, -5.218], [-4.174, 4.428, -5.218], [0.0, 10.331, -5.218], [0.0, 4.428, -5.218], [4.174, 4.428, -5.218], [0.0, 0.0, -3.131], [4.174, 5.904, -3.131], [-4.174, 5.904, -3.131], [0.0, 5.904, -3.131], [-2.087, 7.38, -3.131], [-6.262, 7.38, -3.131], [2.087, 7.38, -3.131], [6.262, 7.38, -3.131], [2.087, 2.952, -1.044], [-2.087, 2.952, -1.044], [-2.087, 8.855, -1.044], [2.087, 8.855, -1.044], [0.0, 10.331, -1.044], [4.174, 4.428, -1.044], [-4.174, 4.428, -1.044], [0.0, 4.428, -1.044], [4.174, 5.904, 1.044], [0.0, 5.904, 1.044], [-8.349, 5.904, 1.044], [-4.174, 5.904, 1.044], [-6.262, 7.38, 1.044], [6.262, 7.38, 1.044], [-2.087, 7.38, 1.044], [2.087, 7.38, 1.044], [-2.087, 2.952, 3.131], [2.087, 8.855, 3.131], [2.087, 2.952, 3.131], [-2.087, 8.855, 3.131], [4.174, 4.428, 3.131], [0.0, 4.428, 3.131], [0.0, 10.331, 3.131], [-4.174, 4.428, 3.131], [0.0, 5.904, 5.218], [-4.174, 5.904, 5.218], [4.174, 5.904, 5.218], [0.0, 0.0, 5.218], [6.262, 7.38, 5.218], [2.087, 7.38, 5.218], [-6.262, 7.38, 5.218], [-2.087, 7.38, 5.218], [-4.27, 4.21, 7.217], [-2.166, 8.896, 7.25], [-0.001, 10.282, 7.266], [2.106, 3.014, 7.327], [0.032, 4.504, 7.367], [4.17, 4.554, 7.369], [-2.027, 2.928, 7.392], [1.978, 8.602, 7.448], [0.545, 6.565, 8.865], [-4.378, 5.889, 9.026], [-8.253, 5.945, 9.204], [-2.09, 7.092, 9.318], [4.312, 6.19, 9.526], [2.128, 1.677, 9.62], [-1.675, 1.811, 9.736], [-2.681, 9.286, 10.435], [0.077, 9.699, 11.188], [-4.818, 4.444, 11.19], [1.287, 5.688, 11.222], [0.363, 3.291, 11.872], [2.369, 8.096, 11.97], [-0.803, 7.249, 12.052], [6.502, 5.626, 12.096], [-3.89, 6.814, 12.11], [-2.779, 3.025, 12.134], [-6.938, 6.01, 12.166], [3.454, 4.477, 12.189], [0.227, 9.704, 13.223], [-4.916, 4.548, 13.257], [1.279, 5.938, 13.269], [-2.832, 8.941, 13.314], [4.449, 6.735, 13.322], [-1.824, 5.232, 13.328], [2.382, 2.289, 13.349], [-0.732, 1.561, 13.396], [1.843, 10.045, 14.055], [-1.303, 9.322, 14.092], [2.891, 6.332, 14.1], [-0.261, 5.595, 14.124], [-3.358, 4.863, 14.127], [-4.416, 8.576, 14.142], [0.83, 1.902, 14.188], [6.015, 7.114, 14.196], [0.795, 7.834, 15.039], [3.918, 8.563, 15.071], [1.841, 4.124, 15.086], [-2.323, 7.087, 15.085], [4.986, 4.886, 15.094], [-1.27, 3.412, 15.097], [-5.445, 6.358, 15.105], [-0.24, 11.519, 15.11], [1.843, 10.032, 16.07], [0.811, 1.923, 16.128], [6.011, 7.106, 16.12], [-3.377, 4.871, 16.097], [-4.407, 8.575, 16.115], [-0.233, 5.615, 16.094], [-1.28, 9.306, 16.086], [2.874, 6.353, 16.092], [-4.942, 4.5, 17.003], [2.374, 2.296, 17.032], [-0.764, 1.559, 17.035], [-1.806, 5.246, 17.016], [-2.845, 8.936, 17.018], [1.322, 5.989, 17.007], [0.282, 9.665, 17.0], [4.444, 6.729, 17.022], [-3.891, 6.722, 17.984], [3.414, 4.515, 17.994], [0.286, 3.776, 17.991], [-0.759, 7.461, 17.985], [6.54, 5.245, 17.994], [2.362, 8.197, 17.988], [-7.025, 5.979, 17.987], [-2.856, 3.036, 17.987], [-4.941, 4.506, 18.964], [2.373, 2.295, 18.962], [-0.766, 1.561, 18.958], [-1.807, 5.247, 18.964], [-2.846, 8.931, 18.969], [1.324, 5.987, 18.979], [0.283, 9.666, 18.971], [4.445, 6.73, 18.974], [-3.378, 4.881, 19.844], [-4.41, 8.565, 19.874], [0.804, 1.928, 19.867], [-0.231, 5.611, 19.885], [-1.283, 9.296, 19.894], [2.886, 6.359, 19.9], [1.838, 10.041, 19.891], [6.008, 7.1, 19.871]]}, "structure_relaxed_in_r2scan": {"lattice_angstrom": [[8.349, 5.904, 0.0], [-8.349, 5.904, 0.0], [6.22, 0.773, 38.151]], "species": ["Y", "Y", "Y", "Y", "Y", "Y", "Y", "Y", "B", "B", "B", "B", "B", "B", "B", "B", "B", "B", "B", "B", "B", "B", "B", "B", "Y", "Y", "Y", "Y", "Y", "Y", "Y", "Y", "P", "P", "In", "In", "P", "P", "Y", "In", "Y", "In", "In", "P", "P", "In", "P", "P", "In", "In", "P", "In", "In", "In", "P", "P", "P", "In", "In", "In", "In", "In", "P", "P", "P", "P", "In", "In", "In", "In", "P", "P", "P", "P", "In", "In", "In", "In", "P", "P", "P", "P", "In", "In", "In", "In", "P", "P", "P", "P", "In", "In", "In", "In", "P", "P", "P", "P", "In", "In", "In", "In", "P", "P", "P", "P", "P", "In", "P", "In", "P", "P", "In", "In", "In", "In", "In", "P", "In", "P", "P", "In", "P", "P", "P", "Y", "Y", "Y", "Y", "Y", "Y", "Y", "Y", "B", "B", "B", "B", "B", "B", "B", "B", "B", "B", "B", "B", "B", "B", "B", "B", "Y", "Y", "Y", "Y", "Y", "Y", "Y", "Y", "B", "B", "B", "B", "B", "B", "B", "B", "B", "B", "B", "B", "B", "B", "B", "B", "Y", "Y", "Y", "Y", "Y", "Y", "Y", "Y", "B", "B", "B", "B", "B", "B", "B", "B", "B", "B", "B", "B", "B", "B", "B", "B"], "cartesian_positions_angstrom": [[1.888, 4.834, -17.288], [0.839, 8.53, -17.292], [5.027, 5.583, -17.303], [-0.198, 0.408, -17.284], [-1.241, 4.103, -17.276], [-4.369, 3.37, -17.276], [-2.293, 7.812, -17.27], [-5.41, 7.053, -17.261], [2.934, 7.065, -16.379], [-0.21, 6.34, -16.348], [0.833, 2.622, -16.318], [-2.279, 1.874, -16.358], [3.986, 3.384, -16.3], [-3.316, 5.592, -16.281], [-6.462, 4.818, -16.29], [-1.248, 10.026, -16.32], [1.374, 6.669, -15.563], [0.312, 10.34, -15.544], [4.502, 7.421, -15.533], [-0.693, 2.246, -15.5], [-1.774, 5.954, -15.507], [-2.808, 9.7, -15.486], [2.382, 3.005, -15.442], [-4.864, 5.205, -15.427], [3.459, 5.311, -14.358], [-6.992, 6.573, -14.35], [0.278, 4.658, -14.335], [-2.718, 3.53, -14.265], [2.388, 8.765, -14.3], [-3.797, 7.541, -14.262], [-0.772, 8.252, -14.209], [6.541, 6.027, -14.243], [2.308, 3.045, -13.375], [-4.798, 5.1, -13.341], [0.479, 10.718, -11.951], [0.938, 6.945, -11.856], [-2.511, 2.017, -11.745], [-2.608, 7.884, -11.705], [0.118, 2.438, -11.641], [3.77, 6.374, -11.312], [-2.121, 5.297, -11.365], [-5.186, 7.088, -11.324], [2.199, 8.62, -9.582], [-0.09, 4.33, -9.512], [-4.208, 4.547, -9.528], [-2.114, 8.99, -9.452], [0.123, 10.218, -9.441], [4.191, 4.662, -9.374], [2.233, 3.046, -9.262], [-2.263, 2.848, -9.224], [-2.094, 7.405, -7.378], [0.06, 11.747, -7.37], [-0.014, 5.88, -7.351], [-4.16, 5.876, -7.343], [2.056, 7.397, -7.299], [-6.242, 7.38, -7.263], [6.272, 7.283, -7.22], [4.114, 5.944, -7.217], [-2.087, 8.855, -5.218], [2.087, 2.952, -5.218], [2.087, 8.855, -5.218], [-2.087, 2.952, -5.218], [-4.174, 4.428, -5.218], [0.0, 10.331, -5.218], [0.0, 4.428, -5.218], [4.174, 4.428, -5.218], [0.0, 0.0, -3.131], [4.174, 5.904, -3.131], [-4.174, 5.904, -3.131], [0.0, 5.904, -3.131], [-2.087, 7.38, -3.131], [-6.262, 7.38, -3.131], [2.087, 7.38, -3.131], [6.262, 7.38, -3.131], [2.087, 2.952, -1.044], [-2.087, 2.952, -1.044], [-2.087, 8.855, -1.044], [2.087, 8.855, -1.044], [0.0, 10.331, -1.044], [4.174, 4.428, -1.044], [-4.174, 4.428, -1.044], [0.0, 4.428, -1.044], [4.174, 5.904, 1.044], [0.0, 5.904, 1.044], [-8.349, 5.904, 1.044], [-4.174, 5.904, 1.044], [-6.262, 7.38, 1.044], [6.262, 7.38, 1.044], [-2.087, 7.38, 1.044], [2.087, 7.38, 1.044], [-2.087, 2.952, 3.131], [2.087, 8.855, 3.131], [2.087, 2.952, 3.131], [-2.087, 8.855, 3.131], [4.174, 4.428, 3.131], [0.0, 4.428, 3.131], [0.0, 10.331, 3.131], [-4.174, 4.428, 3.131], [0.0, 5.904, 5.218], [-4.174, 5.904, 5.218], [4.174, 5.904, 5.218], [0.0, 0.0, 5.218], [6.262, 7.38, 5.218], [2.087, 7.38, 5.218], [-6.262, 7.38, 5.218], [-2.087, 7.38, 5.218], [-4.268, 4.226, 7.217], [-2.178, 8.906, 7.251], [0.002, 10.286, 7.264], [2.104, 3.02, 7.32], [0.017, 4.497, 7.344], [4.166, 4.558, 7.392], [-2.03, 2.921, 7.408], [1.981, 8.594, 7.463], [0.464, 6.576, 8.86], [-4.367, 5.888, 9.053], [-8.251, 5.975, 9.194], [-2.117, 7.134, 9.352], [4.185, 6.429, 9.483], [2.131, 1.681, 9.597], [-1.676, 1.808, 9.755], [-2.614, 9.367, 10.41], [0.071, 9.727, 11.13], [-4.822, 4.454, 11.202], [1.262, 5.718, 11.207], [0.373, 3.314, 11.924], [2.368, 8.105, 11.988], [-0.808, 7.274, 12.087], [6.508, 5.653, 12.116], [-3.886, 6.826, 12.13], [-2.765, 3.036, 12.138], [-6.937, 6.037, 12.166], [3.437, 4.49, 12.182], [0.242, 9.682, 13.209], [-4.917, 4.548, 13.265], [1.282, 5.934, 13.286], [-2.829, 8.939, 13.32], [4.45, 6.741, 13.335], [-1.824, 5.238, 13.345], [2.381, 2.312, 13.362], [-0.719, 1.557, 13.413], [1.84, 10.055, 14.047], [-1.296, 9.326, 14.088], [2.885, 6.359, 14.11], [-0.268, 5.61, 14.154], [-3.362, 4.881, 14.151], [-4.41, 8.59, 14.171], [0.83, 1.907, 14.227], [6.018, 7.122, 14.232], [0.803, 7.831, 15.056], [3.917, 8.576, 15.078], [1.851, 4.14, 15.106], [-2.326, 7.089, 15.106], [4.983, 4.893, 15.102], [-1.273, 3.416, 15.116], [-5.441, 6.359, 15.102], [-0.233, 11.507, 15.115], [1.842, 10.041, 16.073], [0.815, 1.928, 16.114], [6.013, 7.104, 16.11], [-3.384, 4.869, 16.097], [-4.395, 8.573, 16.109], [-0.236, 5.632, 16.09], [-1.279, 9.311, 16.082], [2.874, 6.358, 16.091], [-4.943, 4.502, 17.002], [2.38, 2.302, 17.024], [-0.765, 1.561, 17.029], [-1.804, 5.248, 17.014], [-2.837, 8.938, 17.011], [1.323, 5.985, 17.009], [0.286, 9.673, 16.987], [4.445, 6.736, 17.006], [-3.89, 6.726, 17.979], [3.417, 4.522, 17.99], [0.281, 3.778, 17.979], [-0.757, 7.468, 17.978], [6.543, 5.248, 17.984], [2.36, 8.201, 17.977], [-7.025, 5.989, 17.982], [-2.856, 3.037, 17.985], [-4.946, 4.505, 18.95], [2.377, 2.301, 18.95], [-0.763, 1.563, 18.954], [-1.802, 5.248, 18.957], [-2.835, 8.938, 18.959], [1.326, 5.992, 18.964], [0.288, 9.667, 18.963], [4.443, 6.732, 18.968], [-3.369, 4.879, 19.853], [-4.406, 8.573, 19.87], [0.801, 1.932, 19.855], [-0.23, 5.623, 19.871], [-1.274, 9.307, 19.879], [2.881, 6.362, 19.875], [1.836, 10.042, 19.875], [6.01, 7.105, 19.868]]}}, {"contact_face": "(10-10)", "contact_strains_percent": [2.5, -5.7], "area_angstrom2": 98.6, "formula": "B64In46P50Y42", "electron_barrier_eV": 0.4, "hole_barrier_eV": 0.94, "interface_energy_J_per_m2": 0.1, "rough_electron_barriers_at_the_semiconductors_upper_and_lower_faces_from_the_field_in_its_middle_eV": [0.48, 0.31], "k_mesh": [4, 2, 1], "largest_force_eV_per_angstrom": 0.082, "relaxation_settled": true, "thickest_mixed_layer_angstrom": 2.7, "contact_atoms": 106, "contact_atoms_over_3.6_angstrom_from_the_semiconductors": 64, "structure_from_the_learned_potential": {"lattice_angstrom": [[-8.349, 0.0, 0.0], [-4.174, -11.807, 0.0], [-1.731, -3.793, 39.321]], "species": ["Y", "Y", "Y", "Y", "Y", "Y", "Y", "Y", "B", "B", "B", "B", "B", "B", "B", "B", "B", "B", "B", "B", "B", "B", "B", "B", "Y", "Y", "Y", "Y", "Y", "Y", "Y", "Y", "P", "P", "P", "P", "P", "In", "In", "In", "Y", "In", "In", "P", "In", "P", "In", "P", "P", "P", "P", "In", "P", "In", "In", "P", "In", "In", "In", "In", "In", "P", "P", "P", "P", "In", "In", "In", "In", "P", "P", "P", "P", "In", "In", "In", "In", "P", "P", "P", "P", "In", "In", "In", "In", "P", "P", "P", "P", "In", "In", "In", "In", "P", "P", "P", "P", "In", "In", "In", "In", "P", "P", "P", "P", "In", "P", "In", "In", "P", "P", "P", "In", "In", "P", "In", "In", "P", "P", "P", "In", "Y", "In", "In", "P", "Y", "In", "P", "P", "P", "Y", "P", "Y", "Y", "Y", "Y", "Y", "Y", "B", "B", "B", "B", "B", "B", "B", "B", "B", "B", "B", "B", "B", "B", "B", "B", "Y", "Y", "Y", "Y", "Y", "Y", "Y", "Y", "B", "B", "B", "B", "B", "B", "B", "B", "B", "B", "B", "B", "B", "B", "B", "B", "Y", "Y", "Y", "Y", "Y", "Y", "Y", "Y", "B", "B", "B", "B", "B", "B", "B", "B", "B", "B", "B", "B", "B", "B", "B", "B"], "cartesian_positions_angstrom": [[-8.503, -4.61, -16.599], [-6.367, -10.502, -16.596], [-1.178, -1.667, -16.605], [-5.866, -0.198, -16.594], [-11.076, -9.033, -16.584], [-4.822, -3.125, -16.581], [-3.783, -6.076, -16.566], [-7.437, -7.564, -16.567], [-4.024, -11.282, -15.644], [-8.713, -9.763, -15.631], [-7.194, -2.42, -15.634], [-6.158, -5.346, -15.616], [-3.52, -0.899, -15.618], [-9.787, -6.798, -15.6], [-5.075, -8.309, -15.581], [-2.485, -3.854, -15.575], [-6.659, -3.876, -14.943], [-8.15, -11.224, -14.913], [-7.729, -0.964, -14.864], [-1.968, -5.317, -14.837], [-4.507, -9.818, -14.767], [-9.25, -8.276, -14.765], [-5.643, -6.82, -14.761], [-3.02, -2.363, -14.762], [-10.374, -10.529, -13.675], [-1.62, -0.203, -13.648], [-3.259, -7.54, -13.569], [-8.062, -6.011, -13.559], [-4.356, -4.571, -13.51], [-5.609, -1.747, -13.504], [-8.951, -3.134, -13.51], [-6.909, -9.136, -13.45], [-5.678, -6.833, -12.756], [-9.253, -8.273, -12.704], [-4.434, -9.865, -12.703], [-3.048, -2.306, -12.706], [-6.704, -3.716, -11.815], [-8.208, -11.631, -11.337], [-11.415, -11.587, -11.074], [-10.355, -5.769, -10.898], [-6.228, -5.943, -10.244], [-6.504, -9.239, -9.827], [-2.079, -3.05, -9.644], [-3.929, -7.251, -9.555], [-10.503, -9.174, -9.531], [-8.539, -7.27, -9.491], [-6.346, -2.707, -9.411], [-8.455, -1.28, -9.396], [-4.122, -1.454, -9.336], [-6.237, -4.496, -7.481], [-6.294, -10.238, -7.374], [-4.032, -5.939, -7.323], [-2.046, -4.336, -7.322], [-8.417, -5.93, -7.294], [-8.324, -11.78, -7.258], [-10.435, -10.347, -7.247], [-4.234, -11.733, -7.24], [-6.262, -2.952, -5.218], [-2.087, -2.952, -5.218], [-6.262, -8.855, -5.218], [-10.436, -8.855, -5.218], [-8.349, -7.38, -5.218], [-4.174, -7.38, -5.218], [-4.174, -1.476, -5.218], [-8.349, -1.476, -5.218], [-4.174, 0.0, -3.131], [0.0, 0.0, -3.131], [-4.174, -5.904, -3.131], [-8.349, -5.904, -3.131], [-6.262, -4.428, -3.131], [-2.087, -4.428, -3.131], [-6.262, -10.331, -3.131], [-10.436, -10.331, -3.131], [-6.262, -8.855, -1.044], [-10.436, -8.855, -1.044], [-2.087, -2.952, -1.044], [-6.262, -2.952, -1.044], [-4.174, -1.476, -1.044], [-8.349, -1.476, -1.044], [-4.174, -7.38, -1.044], [-8.349, -7.38, -1.044], [-4.174, -5.904, 1.044], [-8.349, -5.904, 1.044], [0.0, 0.0, 1.044], [-4.174, 0.0, 1.044], [-6.262, -10.331, 1.044], [-10.436, -10.331, 1.044], [-2.087, -4.428, 1.044], [-6.262, -4.428, 1.044], [-2.087, -2.952, 3.131], [-6.262, -2.952, 3.131], [-10.436, -8.855, 3.131], [-6.262, -8.855, 3.131], [-4.174, -7.38, 3.131], [-8.349, -7.38, 3.131], [-8.349, -1.476, 3.131], [-4.174, -1.476, 3.131], [0.0, 0.0, 5.218], [-4.174, 0.0, 5.218], [-8.349, -5.904, 5.218], [-4.174, -5.904, 5.218], [-2.087, -4.428, 5.218], [-6.262, -4.428, 5.218], [-10.436, -10.331, 5.218], [-6.262, -10.331, 5.218], [-6.238, -8.801, 7.25], [-4.138, -7.369, 7.244], [-10.362, -8.822, 7.29], [-2.232, -2.963, 7.313], [-8.354, -1.593, 7.314], [-8.306, -7.33, 7.332], [-4.241, -1.384, 7.339], [-6.218, -3.034, 7.375], [-12.19, -11.698, 9.163], [-6.025, -10.215, 9.408], [-8.337, -11.728, 9.511], [-4.342, -6.164, 9.514], [-2.554, -4.268, 9.503], [-6.453, -4.512, 9.523], [-10.326, -10.042, 9.549], [-8.545, -6.583, 9.903], [-8.682, -3.321, 10.674], [-4.148, -8.63, 11.026], [-3.308, -2.256, 11.099], [-7.55, -0.869, 11.652], [-5.874, -11.495, 11.738], [-5.811, -3.422, 11.875], [-9.432, -4.616, 13.046], [-4.717, -6.204, 13.038], [-8.402, -8.207, 13.216], [-10.819, -10.403, 13.324], [-7.836, -10.341, 13.289], [-10.674, -6.995, 13.928], [-7.108, -5.526, 13.93], [-3.482, -3.905, 13.96], [-4.597, -1.03, 13.969], [-5.716, -8.61, 13.962], [-8.222, -2.239, 14.003], [-9.433, -4.686, 15.087], [-4.702, -6.181, 15.116], [-8.276, -7.734, 15.169], [-7.411, -10.605, 15.214], [-6.789, -0.279, 15.231], [-2.304, -1.801, 15.222], [-3.557, -9.093, 15.231], [-5.82, -3.223, 15.233], [-8.869, -6.208, 15.916], [-2.745, -0.32, 15.939], [-11.515, -10.614, 15.958], [-5.28, -4.708, 15.948], [-1.637, -3.217, 15.95], [-6.357, -1.756, 15.992], [-4.145, -7.671, 15.996], [-7.756, -9.123, 16.092], [-2.892, -5.452, 16.919], [-8.718, -0.997, 16.92], [-7.618, -3.966, 16.928], [-10.135, -8.426, 16.921], [-5.481, -9.913, 16.946], [-6.511, -6.928, 16.946], [-9.193, -11.339, 16.961], [-4.01, -2.514, 16.984], [-7.792, -9.132, 17.959], [-4.176, -7.661, 17.956], [-8.889, -6.192, 17.923], [-6.341, -1.764, 17.992], [-2.678, -0.291, 17.98], [-11.521, -10.617, 17.987], [-5.262, -4.72, 17.961], [-1.608, -3.235, 17.951], [-7.332, -10.619, 18.876], [-3.68, -9.135, 18.864], [-8.364, -7.664, 18.858], [-5.792, -3.24, 18.873], [-2.132, -1.763, 18.861], [-6.831, -0.288, 18.872], [-4.725, -6.189, 18.86], [-9.423, -4.714, 18.836], [-4.998, -11.357, 19.854], [-9.683, -9.877, 19.845], [-6.026, -8.404, 19.846], [-3.428, -3.978, 19.835], [-8.134, -2.498, 19.837], [-4.476, -1.019, 19.85], [-10.724, -6.928, 19.82], [-7.078, -5.452, 19.828], [-7.336, -10.622, 20.835], [-3.685, -9.137, 20.822], [-8.379, -7.668, 20.807], [-5.777, -3.236, 20.814], [-2.121, -1.764, 20.824], [-6.821, -0.279, 20.825], [-4.728, -6.187, 20.81], [-9.423, -4.718, 20.796], [-2.64, -0.288, 21.754], [-11.514, -10.611, 21.725], [-7.862, -9.15, 21.717], [-5.253, -4.711, 21.707], [-1.589, -3.244, 21.713], [-6.286, -1.752, 21.718], [-4.212, -7.656, 21.71], [-8.908, -6.196, 21.676]]}, "structure_relaxed_in_r2scan": {"lattice_angstrom": [[-8.349, 0.0, 0.0], [-4.174, -11.807, 0.0], [-1.724, -3.772, 39.277]], "species": ["Y", "Y", "Y", "Y", "Y", "Y", "Y", "Y", "B", "B", "B", "B", "B", "B", "B", "B", "B", "B", "B", "B", "B", "B", "B", "B", "Y", "Y", "Y", "Y", "Y", "Y", "Y", "Y", "P", "P", "P", "P", "P", "In", "In", "In", "Y", "In", "In", "P", "In", "P", "In", "P", "P", "P", "P", "In", "P", "In", "In", "P", "In", "In", "In", "In", "In", "P", "P", "P", "P", "In", "In", "In", "In", "P", "P", "P", "P", "In", "In", "In", "In", "P", "P", "P", "P", "In", "In", "In", "In", "P", "P", "P", "P", "In", "In", "In", "In", "P", "P", "P", "P", "In", "In", "In", "In", "P", "P", "P", "P", "In", "P", "In", "In", "P", "P", "P", "In", "In", "P", "In", "In", "P", "P", "P", "In", "Y", "In", "In", "P", "Y", "In", "P", "P", "P", "Y", "P", "Y", "Y", "Y", "Y", "Y", "Y", "B", "B", "B", "B", "B", "B", "B", "B", "B", "B", "B", "B", "B", "B", "B", "B", "Y", "Y", "Y", "Y", "Y", "Y", "Y", "Y", "B", "B", "B", "B", "B", "B", "B", "B", "B", "B", "B", "B", "B", "B", "B", "B", "Y", "Y", "Y", "Y", "Y", "Y", "Y", "Y", "B", "B", "B", "B", "B", "B", "B", "B", "B", "B", "B", "B", "B", "B", "B", "B"], "cartesian_positions_angstrom": [[-8.499, -4.628, -16.572], [-6.362, -10.509, -16.566], [-1.19, -1.687, -16.577], [-5.866, -0.21, -16.572], [-11.085, -9.045, -16.559], [-4.808, -3.137, -16.558], [-3.793, -6.096, -16.546], [-7.438, -7.573, -16.533], [-4.027, -11.286, -15.64], [-8.733, -9.785, -15.624], [-7.195, -2.424, -15.629], [-6.156, -5.364, -15.598], [-3.512, -0.918, -15.626], [-9.788, -6.817, -15.592], [-5.078, -8.32, -15.558], [-2.489, -3.873, -15.571], [-6.655, -3.889, -14.946], [-8.153, -11.25, -14.916], [-7.735, -0.968, -14.858], [-1.964, -5.338, -14.841], [-4.508, -9.819, -14.742], [-9.256, -8.304, -14.741], [-5.65, -6.837, -14.734], [-3.029, -2.381, -14.736], [-10.403, -10.546, -13.649], [-1.626, -0.22, -13.634], [-3.261, -7.56, -13.545], [-8.08, -6.043, -13.501], [-4.349, -4.583, -13.495], [-5.608, -1.765, -13.484], [-8.95, -3.144, -13.493], [-6.914, -9.151, -13.436], [-5.659, -6.845, -12.723], [-9.261, -8.306, -12.675], [-4.46, -9.886, -12.647], [-3.04, -2.322, -12.686], [-6.725, -3.763, -11.84], [-8.218, -11.589, -11.381], [-11.369, -11.592, -11.028], [-10.384, -5.706, -10.88], [-6.248, -5.953, -10.19], [-6.501, -9.285, -9.918], [-2.088, -3.043, -9.625], [-3.935, -7.245, -9.601], [-10.478, -9.146, -9.525], [-8.562, -7.239, -9.525], [-6.349, -2.7, -9.401], [-8.457, -1.292, -9.393], [-4.133, -1.44, -9.371], [-6.241, -4.492, -7.476], [-6.287, -10.222, -7.397], [-4.03, -5.956, -7.35], [-2.06, -4.336, -7.311], [-8.432, -5.933, -7.311], [-8.305, -11.783, -7.266], [-10.424, -10.346, -7.24], [-4.23, -11.723, -7.242], [-6.262, -2.952, -5.218], [-2.087, -2.952, -5.218], [-6.262, -8.855, -5.218], [-10.436, -8.855, -5.218], [-8.349, -7.38, -5.218], [-4.174, -7.38, -5.218], [-4.174, -1.476, -5.218], [-8.349, -1.476, -5.218], [-4.174, 0.0, -3.131], [0.0, 0.0, -3.131], [-4.174, -5.904, -3.131], [-8.349, -5.904, -3.131], [-6.262, -4.428, -3.131], [-2.087, -4.428, -3.131], [-6.262, -10.331, -3.131], [-10.436, -10.331, -3.131], [-6.262, -8.855, -1.044], [-10.436, -8.855, -1.044], [-2.087, -2.952, -1.044], [-6.262, -2.952, -1.044], [-4.174, -1.476, -1.044], [-8.349, -1.476, -1.044], [-4.174, -7.38, -1.044], [-8.349, -7.38, -1.044], [-4.174, -5.904, 1.044], [-8.349, -5.904, 1.044], [0.0, 0.0, 1.044], [-4.174, 0.0, 1.044], [-6.262, -10.331, 1.044], [-10.436, -10.331, 1.044], [-2.087, -4.428, 1.044], [-6.262, -4.428, 1.044], [-2.087, -2.952, 3.131], [-6.262, -2.952, 3.131], [-10.436, -8.855, 3.131], [-6.262, -8.855, 3.131], [-4.174, -7.38, 3.131], [-8.349, -7.38, 3.131], [-8.349, -1.476, 3.131], [-4.174, -1.476, 3.131], [0.0, 0.0, 5.218], [-4.174, 0.0, 5.218], [-8.349, -5.904, 5.218], [-4.174, -5.904, 5.218], [-2.087, -4.428, 5.218], [-6.262, -4.428, 5.218], [-10.436, -10.331, 5.218], [-6.262, -10.331, 5.218], [-6.245, -8.797, 7.238], [-4.144, -7.372, 7.24], [-10.368, -8.828, 7.293], [-2.233, -2.963, 7.314], [-8.359, -1.595, 7.31], [-8.316, -7.328, 7.329], [-4.245, -1.385, 7.334], [-6.219, -3.037, 7.386], [-12.198, -11.729, 9.167], [-6.033, -10.225, 9.394], [-8.352, -11.74, 9.497], [-4.354, -6.193, 9.524], [-2.558, -4.304, 9.475], [-6.458, -4.54, 9.517], [-10.347, -10.053, 9.554], [-8.623, -6.544, 9.869], [-8.703, -3.398, 10.718], [-4.207, -8.69, 10.987], [-3.297, -2.29, 11.05], [-7.606, -0.902, 11.67], [-5.936, -11.56, 11.694], [-5.784, -3.405, 11.849], [-9.404, -4.659, 13.091], [-4.704, -6.176, 13.037], [-8.395, -8.227, 13.276], [-10.862, -10.434, 13.385], [-7.788, -10.347, 13.376], [-10.676, -7.009, 13.966], [-7.074, -5.508, 14.01], [-3.463, -3.904, 13.995], [-4.61, -1.044, 14.0], [-5.674, -8.57, 13.953], [-8.201, -2.255, 14.006], [-9.439, -4.697, 15.123], [-4.689, -6.178, 15.134], [-8.249, -7.718, 15.204], [-7.413, -10.592, 15.282], [-6.763, -0.278, 15.278], [-2.309, -1.787, 15.275], [-3.554, -9.09, 15.26], [-5.84, -3.234, 15.251], [-8.857, -6.206, 15.958], [-2.74, -0.304, 16.008], [-11.481, -10.607, 16.006], [-5.264, -4.709, 16.004], [-1.631, -3.211, 15.995], [-6.335, -1.75, 16.05], [-4.134, -7.666, 16.035], [-7.761, -9.125, 16.156], [-2.884, -5.458, 16.939], [-8.703, -0.982, 16.94], [-7.623, -3.965, 16.955], [-10.126, -8.421, 16.967], [-5.459, -9.897, 16.979], [-6.499, -6.93, 16.964], [-9.179, -11.336, 17.004], [-4.012, -2.51, 16.997], [-7.793, -9.129, 17.995], [-4.177, -7.651, 17.972], [-8.882, -6.192, 17.952], [-6.328, -1.761, 17.995], [-2.661, -0.275, 18.001], [-11.512, -10.612, 17.99], [-5.244, -4.717, 17.962], [-1.6, -3.225, 17.966], [-7.323, -10.612, 18.905], [-3.671, -9.126, 18.881], [-8.356, -7.655, 18.882], [-5.786, -3.238, 18.878], [-2.124, -1.752, 18.87], [-6.829, -0.285, 18.885], [-4.71, -6.185, 18.869], [-9.427, -4.715, 18.848], [-4.988, -11.354, 19.856], [-9.677, -9.873, 19.841], [-6.017, -8.391, 19.864], [-3.427, -3.97, 19.844], [-8.124, -2.491, 19.844], [-4.471, -1.024, 19.864], [-10.716, -6.915, 19.834], [-7.067, -5.443, 19.832], [-7.333, -10.615, 20.835], [-3.677, -9.134, 20.819], [-8.374, -7.662, 20.811], [-5.771, -3.23, 20.815], [-2.112, -1.751, 20.817], [-6.817, -0.273, 20.815], [-4.727, -6.18, 20.806], [-9.421, -4.704, 20.804], [-2.637, -0.28, 21.749], [-11.502, -10.61, 21.715], [-7.86, -9.144, 21.706], [-5.245, -4.708, 21.705], [-1.591, -3.232, 21.707], [-6.293, -1.749, 21.716], [-4.21, -7.653, 21.718], [-8.896, -6.19, 21.686]]}}], "notes_on_the_results": {"notes": ["in cells 1, 2 and 4 the two interfaces together are rich in the semiconductor's anions, as the search could choose among a face's endings and add atoms; a real contact with fewer to draw on could have another barrier", "at electron barriers under 0.09 eV the Fermi level is inside r²SCAN's own conduction band, whose electrons may hold the barrier up", "in 3 of its 4 cells the two crystals have mixed, so the interface isn't abrupt: the barrier there is that of the mixed layer found, and not of the contact's own crystal and face, and the interface energy includes the heat of that reaction, as far as this thin cell and short search let it go", "the search could add or remove atoms at the chemical potentials given, as if from a reservoir, and the interface energy includes what that gained; had the two crystals been their only source, with pure elements left over, the same cells would give 1.14 J/m², or less if those elements reacted in turn"]}, "run_times": ["structure search with the learned potential PET-MAD, 7 runs (153 to 215 atoms): 730 to 1,250 s each on 16 vCPUs (AMD EPYC, Intel Xeon).", "r²SCAN relaxation in our DFT code, 4 runs (153 to 215 atoms): 112 to 596 s each on 16 vCPUs (AMD EPYC, Intel Xeon).", "r²SCAN single point in our DFT code (215 atoms): 232 s on 60 vCPUs (AMD EPYC).", "r²SCAN single point in our DFT code, 2 runs (153 to 202 atoms): 171 to 226 s each on 16 vCPUs (AMD EPYC).", "r²SCAN single point in our DFT code (197 atoms): 204 s on 60 vCPUs (Intel Xeon)."]}